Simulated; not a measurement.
{"title": "HBr breaking its H–Br bond, on bare Al(111)", "sort": "an etchant's dissociation", "process": "chemical etching, by neutral molecules or atoms in a vacuum, with no ions, light or solvent", "equation": "the surface + HBr(g) → Br (on 1 Al) + H (on 3 Al)", "notation": "A star marks an atom that is bound to the rest of the solid, a dot a dangling bond, and (g) one molecule or atom in the gas.", "surface": "bare Al(111).", "molecules": ["HBr, hydrogen bromide"], "series": [{"series": "A molecule breaks one of its bonds on a bare surface (the surface: bare Al(111))", "what_changes": "the etchant", "here": "HBr"}, {"series": "A molecule breaks one of its bonds on a bare surface (the etchant: HBr)", "what_changes": "the surface and its site", "here": "bare Al(111)"}], "method": {"slab": "The slab was cut from the bulk crystal, with 4 atomic layers. The lowest 2 are held at the bulk's places. For this record DFT relaxed all but the 32 held atoms of the slab's 64 (Al₆₄), in a periodic cell of 11.28 by 11.28 Å at 120° (1.10 nm²) that is 22.5 Å high.", "dft": "Plane-wave PAW DFT, with a cutoff of 510 eV (around which the plane waves fade out), a 3×3 mesh of k-points centred on Γ, Gaussian smearing of 0.2 eV and a dipole correction. Each gas is one molecule in a box, at the same cutoff. Structures were converged on r²SCAN+rVV10's own forces, to 0.03 eV/Å unless a doubt says otherwise, by our optimiser, in which a learned potential only chooses the next point. Each energy is then a single point with a search for lower electronic states, magnetic ones included. The values in rev-vdW-DF2 and RPBE are such single points on r²SCAN+rVV10's structures, and not those methods' own minima or saddles. RPBE has no dispersion term, so can put a state that dispersion binds, as it does a large adsorbed molecule, far too high.", "search": "Paths were searched with the potential PET-MAD (PET-MAD-S 1.6, learned from r²SCAN without spin), with D3(BJ) added. From 1 choice of reacting atoms it relaxed 100 poses with the bonds half made, tried to climb from 6 of them to saddles, and drove the bonds from 10 other starts, and found 14 paths, repeats included. 4 of the lowest paths were then tried in DFT. The record gives one that runs downhill from the gas if there is one, and otherwise the lowest, preferring those without side reactions. Each saddle has a negative curvature in DFT, and was followed down on both sides. A lower path, or another reaction altogether, may exist. Any barrier between the gas and the path's start wasn't searched for in DFT. Beside those counts, a second search from 24 new starts, with another learned potential, offered DFT two further paths. The path that is given came from it. The lowest product was sought from poses of the whole gas, and then by 410 relaxations in another learned potential, with the fragments set down at random sites or as in like cases' products. DFT relaxed 4 of the forms that those searches gave. The times that are listed leave out those searches' runs on the potentials.", "zero_point_terms": "They are harmonic, from the vibrations of 4 atoms at and around the reacting bonds, with all the others held.", "warnings": "The optimiser's points go through the program's interface for dynamics, which can warn of a trajectory's energy whenever the search jumps to an unrelated structure. A real change of electronic state at a given structure shows against its single point, and is then listed as a doubt."}, "known_errors": ["This sort of step hasn't been checked against measurements. Where 17 saddles from the same search were set against experiments, mostly for small molecules on silicon and metals, r²SCAN+rVV10's energy from the gas was off by 0.38 eV on average (70% of their mean size), and too low in 16. In a related check of 14 measured bonds of H, O, Cl and I atoms to metals, r²SCAN+rVV10 overbound by a mean 12% (28% in the four with a halogen), where RPBE erred by 5%.", "In a random 44 steps with a whole barrier, a harder search from another seed moved that by a mean 0.04 eV (3%), and lowered no highest saddle by over 0.05 eV, but in two it found only a barrier 0.3 or 0.5 eV (5 or 48%) higher. Of eight with a partial or stray path, it lowered one by 1.05 eV (75% of those barriers' mean). Of 11 with no barrier, it gave a saddle in one. ", "Energies are electronic ones, extrapolated to no smearing, with no zero-point, thermal or entropy terms and no spin–orbit coupling. They hold for this slab and coverage, and the slab's size wasn't varied for this case."], "reacting_bonds": {"mechanism_searched": "One H–Br bond parts. The halves were drawn towards open atoms of the surface, but are free to end anywhere, or to part further.", "site_and_mechanism": "with Br drawn to Al and H to Al", "bonds_to_break": ["Br65–H66"], "pairs_that_the_search_drew_together": ["Al49–Br65", "Al50–H66"]}, "outcome": "One saddle was found on the path.", "values": [{"quantity": "barrier", "definition": "The energy of the saddle less that of the path's start.", "eV": {"r²SCAN+rVV10": 0.11, "rev-vdW-DF2": 0.09, "RPBE": 0.23}, "agreement": "The slab's 2 methods with dispersion span 0.02 eV, or 18% of r²SCAN+rVV10's value.", "zero_point_term_to_add_eV": {"r²SCAN+rVV10": -0.09}}, {"quantity": "saddle's energy from the gas", "definition": "The energy of the saddle less that of the reactants apart. It's negative where the saddle lies below the gas's level.", "eV": {"r²SCAN+rVV10": -0.11, "rev-vdW-DF2": -0.14, "RPBE": 0.22}, "agreement": "The slab's 2 methods with dispersion agree on the sign, and span 0.03 eV, or 27% of r²SCAN+rVV10's value. RPBE, without dispersion, has the opposite sign to r²SCAN+rVV10.", "zero_point_term_to_add_eV": {"r²SCAN+rVV10": -0.09}}, {"quantity": "reverse barrier", "definition": "The energy of the saddle less that of the path's end.", "eV": {"r²SCAN+rVV10": 1.14, "rev-vdW-DF2": 1.07, "RPBE": 0.97}, "agreement": "The slab's 2 methods with dispersion span 0.07 eV, or 6% of r²SCAN+rVV10's value.", "zero_point_term_to_add_eV": {"r²SCAN+rVV10": -0.09}}, {"quantity": "adsorption energy", "definition": "The energy of the path's start less that of the reactants apart. It's negative where the gas binds, before it reacts. Only places near the reacting sites were searched.", "eV": {"r²SCAN+rVV10": -0.22, "rev-vdW-DF2": -0.23, "RPBE": 0.0}, "agreement": "The slab's 2 methods with dispersion agree on the sign, and span 0.01 eV, or 5% of r²SCAN+rVV10's value.", "zero_point_term_to_add_eV": {"r²SCAN+rVV10": 0.0}}, {"quantity": "reaction energy", "definition": "The energy of the path's end less that of the reactants apart. It's negative where the step releases energy. The product is the minimum in which this path ends, and may not be the lowest.", "eV": {"r²SCAN+rVV10": -1.25, "rev-vdW-DF2": -1.22, "RPBE": -0.74}, "agreement": "The slab's 2 methods with dispersion agree on the sign, and span 0.03 eV, or 2% of r²SCAN+rVV10's value. RPBE, without dispersion, has the same sign as r²SCAN+rVV10.", "zero_point_term_to_add_eV": {"r²SCAN+rVV10": 0.01}}], "rate_constants": {"about": "log₁₀ of rates in s⁻¹ over one saddle at one site, by harmonic transition-state theory. Each takes its method's energies, and r²SCAN+rVV10's quantum vibrations of the atoms that the zero-point terms cover, with those under 50 cm⁻¹ raised to that. The spread is that of the methods with dispersion. It isn't the whole error, since tunnelling, other paths, anharmonic motion and the other atoms' entropy are left out. None is given where a barrier is too low for the theory, or from a molecule that the method binds by under 3kT. They haven't been checked against measurements, and aren't rates of growth or etching.", "tables": [{"of": "From the gas over the saddle. It's for a free site and an ideal gas at 1 Torr, and holds while adsorbed molecules mostly desorb again. None is given where they would mostly fill the site.", "rates": [{"celsius": 600, "log10_per_second": {"r²SCAN+rVV10": 4.5, "rev-vdW-DF2": null, "RPBE": 2.5}}]}, {"of": "Backwards from the path's end over the saddle.", "rates": [{"celsius": 25, "log10_per_second": {"r²SCAN+rVV10": -5.0, "rev-vdW-DF2": -3.8, "RPBE": -2.0}, "spread_in_decades": 1.2}, {"celsius": 250, "log10_per_second": {"r²SCAN+rVV10": 2.9, "rev-vdW-DF2": 3.6, "RPBE": 4.6}, "spread_in_decades": 0.7}, {"celsius": 600, "log10_per_second": {"r²SCAN+rVV10": 7.2, "rev-vdW-DF2": 7.6, "RPBE": 8.2}, "spread_in_decades": 0.4}]}]}, "notes": ["A separate search over sites and conformers found no product of this equation alone that lies more than 0.05 eV below this path's."], "states": {"about": "All of these are r²SCAN+rVV10's, unless a key names another method. An atom's number is its place in the cell, and a bonded neighbour is any atom within about 1.3 times the sum of the covalent radii, which at a saddle can be a mere contact. Energies count from the surface before the step, with any arriving gas far away. An imaginary wavenumber is from DFT's curvature along a direction that the optimiser's model gave, so its size is a lower limit. Stiff vibrations are the harmonic ones above 1300 cm⁻¹, of the atoms around the reacting bonds alone. Bader's charges are left out where their basins were doubtful, and on a slab with covalent bonds between like atoms, where their signs can mislead. Löwdin's are on another scale, and are too positive by the electrons that their orbitals miss, as their mean shows. Where a molecule has no bound empty level, its LUMO is a state of its box. The dipole is the whole cell's, and is positive where its positive end is on top.", "in_order": [{"state": "the surface before the step", "is": "a minimum", "bonded_neighbours_Å": {"Al49": "9 Al at 2.82 to 2.83", "Al50": "9 Al at 2.82 to 2.83"}, "loewdin_charges_e": {"Al49": 0.05, "Al50": 0.05, "mean of all atoms": 0.05}, "work_function_eV": 4.14, "dipole_e_Å": 0.0}, {"state": "the arriving gas", "is": "a molecule of HBr", "lengths_Å": {"Br65–H66": 1.42}, "stiff_vibrations_per_cm": [2637], "bonded_neighbours_Å": {"Br65": "H66 1.42", "H66": "Br65 1.42"}, "bader_charges_e": {"Br65": -0.13, "H66": 0.13}, "loewdin_charges_e": {"Br65": -0.14, "H66": 0.22, "mean of all atoms": 0.04}, "homo_lumo_gap_eV": {"r²SCAN+rVV10": 6.8}}, {"state": "the path's start", "is": "a minimum", "energy_eV": -0.22, "lengths_Å": {"Br65–H66": 1.45, "Al49–Br65": 4.01, "Al50–H66": 2.87}, "stiff_vibrations_per_cm": [2215], "bonded_neighbours_Å": {"Al49": "9 Al at 2.81 to 2.83", "Al50": "9 Al at 2.82 to 2.83", "Br65": "H66 1.45", "H66": "Br65 1.45"}, "loewdin_charges_e": {"Al49": 0.04, "Al50": 0.04, "Br65": -0.14, "H66": 0.16, "mean of all atoms": 0.05}, "work_function_eV": 4.47, "dipole_e_Å": -0.2}, {"state": "the saddle", "is": "a saddle", "energy_eV": -0.11, "lengths_Å": {"Br65–H66": 1.63, "Al49–Br65": 2.97, "Al50–H66": 2.33}, "imaginary_wavenumber_per_cm": 360, "bonded_neighbours_Å": {"Al49": "9 Al at 2.80 to 2.87, Br65 2.97", "Al50": "9 Al at 2.80 to 2.87", "Br65": "H66 1.63, Al49 2.97", "H66": "Br65 1.63"}, "loewdin_charges_e": {"Al49": 0.12, "Al50": 0.05, "Br65": -0.18, "H66": 0.11, "mean of all atoms": 0.05}, "work_function_eV": 4.44, "dipole_e_Å": -0.19}, {"state": "the path's end", "is": "a minimum", "energy_eV": -1.25, "lengths_Å": {"Br65–H66": 2.89, "Al49–Br65": 2.38, "Al50–H66": 1.83}, "bonded_neighbours_Å": {"Al49": "H66 1.94, Br65 2.38, 9 Al at 2.81 to 3.08", "Al50": "H66 1.83, 9 Al at 2.76 to 2.99", "Br65": "Al49 2.38", "H66": "Al50 1.83, Al54 1.83, Al49 1.94"}, "loewdin_charges_e": {"Al49": 0.26, "Al50": 0.15, "Br65": -0.28, "H66": -0.12, "mean of all atoms": 0.05}, "work_function_eV": 4.61, "dipole_e_Å": -0.3, "other_bonds_since_the_reactants": "Al49–H66 and Al54–H66 formed"}]}, "structures": {"about": "Positions in Å of the reacting groups and the atoms that hold them, with the vacuum along +z. The minima and saddles are r²SCAN+rVV10's. The slab is periodic in its plane, so two bonded atoms may be printed a cell apart.", "the path's start": "Al49 0.00 6.51 12.88; Al50 -1.41 8.96 12.90; Al54 1.41 8.96 12.90; Br65 -0.01 7.84 16.66; H66 0.00 8.09 15.23", "the saddle": "Al49 0.00 6.47 12.92; Al50 -1.40 8.97 12.90; Al54 1.40 8.97 12.90; Br65 0.00 7.09 15.82; H66 0.01 8.07 14.51", "the path's end": "Al49 0.00 6.43 13.23; Al50 -1.49 9.00 12.87; Al54 1.49 9.00 12.87; Br65 0.00 6.15 15.59; H66 0.00 8.32 13.69"}, "run_times": ["search for the step's paths with the learned potential PET-MAD and D3(BJ) (66 atoms): 487 s on 16 vCPUs (AMD EPYC).", "starts for a second search with the learned potential PET-MAD and D3(BJ) (66 atoms): 312 s on 8 vCPUs (AMD EPYC).", "searches for saddles and their ends with a learned potential, and not DFT (66 atoms): 4 s on one shared H100.", "single points on a second search's paths with the learned potential PET-MAD and D3(BJ) (66 atoms): 41 s on 4 vCPUs (Intel Xeon).", "r²SCAN+rVV10 relaxation, with the learned potential PET-MAD choosing the steps, 6 runs (64 to 66 atoms): 49 to 172 s each on 16 vCPUs (AMD EPYC, AMD EPYC 9755, Intel Xeon 6975P-C).", "r²SCAN+rVV10 single point, with a search for lower electronic states, 9 runs (64 to 66 atoms): 113 to 285 s each on 16 vCPUs (AMD EPYC, AMD EPYC 9755, Intel Xeon, Intel Xeon 6975P-C).", "r²SCAN+rVV10 relaxation of a molecule in the DFT code, with the learned potential PET-MAD choosing the steps (2 atoms): 11 s on 8 vCPUs (AMD EPYC).", "r²SCAN+rVV10 single point of a molecule in the DFT code, with a search for lower electronic states (2 atoms): 13 s on 8 vCPUs (AMD EPYC).", "r²SCAN+rVV10 search for saddles and their ends in the DFT code, with the learned potential PET-MAD choosing the steps (66 atoms): 649 s on 16 vCPUs (Intel Xeon).", "rev-vdW-DF2 single point of a molecule in the DFT code, with a search for lower electronic states (2 atoms): 11 s on 8 vCPUs (AMD EPYC).", "RPBE single point of a molecule in the DFT code, with a search for lower electronic states (2 atoms): 6 s on 8 vCPUs (AMD EPYC).", "rev-vdW-DF2 single point, with a search for lower electronic states (64 atoms): 168 s on 16 vCPUs (Intel Xeon).", "RPBE single point, with a search for lower electronic states (64 atoms): 72 s on 16 vCPUs (Intel Xeon).", "rev-vdW-DF2 single points on 3 structures in the DFT code, with a search for lower electronic states (66 atoms): 148 s on 16 vCPUs (AMD EPYC).", "RPBE single points on 3 structures in the DFT code, with a search for lower electronic states (66 atoms): 186 s on 16 vCPUs (AMD EPYC).", "r²SCAN+rVV10 force constants by finite differences in the DFT code, 4 runs (64 to 66 atoms): 139 to 336 s each on 16 vCPUs (AMD EPYC 9R45, Intel Xeon).", "r²SCAN+rVV10 force constants by finite differences in the DFT code (2 atoms): 19 s on 8 vCPUs (AMD EPYC)."]}